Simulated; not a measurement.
{"formula": "AgMnAuO4", "space_group": "Imma", "property": "magnetic ordering temperature, exchange couplings and magnons", "method": {"name": "r²SCAN+U (U = 1.7 eV on Mn) fit to collinear orders' energies, with a classical Monte Carlo", "program": "The DFT code and UppASD 6.0.2", "known_error": "On oxides and fluorides with a U it was mostly too low, and came within a quarter of the measured ordering temperature for 7 of 9 in our first test but only 1 of 11 in a second, where it gave 0.1 to 2 times the measured one, and it was far too high for a ferromagnetic iodide."}, "notes": ["These values belong to the calculated collinear order, which may well not be the real one, and another order would have others.", "The couplings are from the energies of collinear orders, with the relaxed crystal held. 15 runs were made, in cells of up to 28 atoms. The k-meshes have 63 to 125 points.", "The model leaves out anisotropy, which can hold a collinear order against a small gain.", "The Curie–Weiss temperature is much rougher than an ordering temperature, and can have the wrong sign where couplings compete.", "A coupling's neighbours are the number of such pairs that an atom of its first site has, on average.", "With the same couplings, quantum spins S would have mean-field and Curie–Weiss temperatures (S + 1)/S times as large as these classical ones.", "With a U the couplings and magnons may still be too strong. Classical spins order too low, which can hide that in the temperature.", "The values leave out spin–orbit coupling.", "The remaining notes are on the crystal's structure and ground state.", "A non-collinear magnetic order, of which none was calculated, may be lower.", "In our tests on oxides, the gap in r²SCAN with a U missed measured ones by 0.5 eV on average, and was about as often too wide as too narrow.", "r²SCAN+U can choose the wrong magnetic order, or give one to a crystal that really has none."], "caution": "Some of these results are doubtful; see the notes after them.", "structure": {"cell": {"a": 5.666, "b": 6.003, "c": 10.383}, "sites": [["Ag", "4e", 0, 0.25, 0.6152], ["Mn", "4c", 0.25, 0.25, 0.25], ["Au", "4a", 0, 0, 0], ["O", "8h", 0, 0.0458, 0.2612], ["O", "8i", 0.2227, 0.25, 0.058]], "relaxed_in": "r²SCAN+U (U = 1.7 eV on Mn)", "starting_structure": "a calculated one from the Alexandria database"}, "values": {"neel_temperature_K": null, "mean_field_temperature_K": null, "curie_weiss_temperature_K": -52, "model_keeps_the_order": false, "magnon_bandwidth_meV": null, "mean_spins_with_what_they_induce_μB": {"Mn": 3.0}, "chief_couplings": [{"pair": "Mn–Mn", "distance_Å": 2.83, "neighbours": 2, "spins": "opposed", "J_meV": -4.62}, {"pair": "Mn–Mn", "distance_Å": 5.67, "neighbours": 2, "spins": "parallel", "J_meV": -2.49}, {"pair": "Mn–Mn", "distance_Å": 6.0, "neighbours": 4, "spins": "opposed", "J_meV": -0.56}, {"pair": "Mn–Mn", "distance_Å": 6.0, "neighbours": 2, "spins": "parallel", "J_meV": 0.31}, {"pair": "Mn–Mn", "distance_Å": 6.63, "neighbours": 4, "spins": "parallel", "J_meV": 0.45}, {"pair": "Mn–Mn", "distance_Å": 6.63, "neighbours": 4, "spins": "opposed", "J_meV": 0.15}]}, "ground_state": {"method": "r²SCAN+U", "program": "dft", "energy_above_hull_meV_per_atom": 112, "magnetic_order": "antiferromagnetic"}, "notes_on_the_results": {"notes": ["They are fitted to E = −Σ J e·e over pairs of unit vectors, so a positive J favours parallel spins. There are 7 couplings, out to 6.6 Å, which take in those of longer bonds. Of the couplings, 1 is too small to tell from none, and taken as none. The fit misses the energies by 0.21 meV per spin, where those energies span 12 meV per spin. So large a misfit could hide weak couplings that matter, so the results are rough.", "All of one atom's couplings add up to: Mn +8.32 meV. In such a sum each counts as positive where it favours this order. In the model, parallel spins lie 11 meV per spin above this order, with the structure held.", "Cooled in UppASD, the model ends in a spiral or canted state, 1.1 meV per spin below this order. That gain is 21.2% of the cooled state's energy. In that state the Mn–Mn pairs at 2.83 Å that are opposed in this order have a mean cosine of −0.50, and the Mn–Mn pairs at 5.67 Å that are parallel in this order have a mean cosine of −0.50.", "In a classical Monte Carlo (UppASD) the cooled state orders at 20 K, against 41 K in mean field. Since that state isn't the collinear order that was calculated, neither of its temperatures is given as a value."]}, "run_times": {"this_property": ["r²SCAN+U single point, 14 runs (spin-polarised): from 11 s (14 atoms, 5×5×5 k-mesh) to 33 s (28 atoms, 64 k-points) on 16 vCPUs (AMD EPYC), summing to 5.2 min.", "r²SCAN+U single point (14 atoms, 5×5×5 k-mesh, spin-polarised): 15 s on 4 vCPUs (AMD EPYC).", "UppASD, classical Heisenberg Monte Carlo temperature scan with the model's ground state (2 spins and 18 couplings per cell, supercells of some thousands of spins): 36 s on 16 vCPUs (AMD EPYC).", "Together these used 94 vCPU-minutes."]}}